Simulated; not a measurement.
{"formula": "MnNi14Zn", "space_group": "Amm2", "property": "Bader charges", "method": {"name": "r²SCAN, with Bader's analysis of the density", "program": "our DFT code", "known_error": "In our tests on over 100 crystals, our DFT code's and VASP's mean charges of an element differed by 0.01 e in the median, and by about 0.3 e at most, in perchlorates, where our DFT code's match a calculation with all the electrons."}, "notes": ["Sites are numbered by element in the order of the structure's list, and are given only where an element's atoms differ by 0.05 e or more.", "A Bader charge is not an oxidation state: in a salt it's usually smaller, and in an alloy it also counts how the atoms share the space.", "Our own script averages the atoms' charges, and gives any maximum of the density on a bond between two like atoms of a non-metal or metalloid to those atoms.", "Electrons between the atoms, as in an electride, count as an atom's unless the density has a maximum there.", "The remaining notes are on the crystal's structure and ground state.", "r²SCAN can give a metal moments that are too large, or that the real one lacks, and can choose the wrong order."], "structure": {"cell": {"a": 8.121, "b": 4.981, "c": 8.571}, "sites": [["Mn", "2a", 0, 0, 0], ["Ni", "2b", 0.5, 0, 0.1664], ["Ni", "2b", 0.5, 0, 0.6657], ["Ni", "4c", 0.2503, 0, 0.3324], ["Ni", "4c", 0.2519, 0, 0.8327], ["Ni", "4d", 0, 0.2502, 0.7491], ["Ni", "4e", 0.5, 0.2505, 0.9143], ["Ni", "8f", 0.2541, 0.2494, 0.0835], ["Zn", "2a", 0, 0, 0.5014]], "relaxed_in": "r²SCAN", "starting_structure": "a calculated one from the Alexandria database"}, "values": {"mean_charges_e": {"Mn": 0.64, "Ni": -0.06, "Zn": 0.2}, "charges_of_unlike_sites_e": {"Ni1": 0.01, "Ni2": 0.01, "Ni3": -0.01, "Ni4": -0.06, "Ni5": -0.18, "Ni6": -0.03, "Ni7": -0.08}, "mean_basin_volumes_Å3": {"Mn": 10.0, "Ni": 10.9, "Zn": 10.6}}, "ground_state": {"method": "r²SCAN", "program": "our DFT code", "energy_above_hull_meV_per_atom": 46, "magnetic_order": "ferromagnetic"}, "run_times": {"this_property": ["Our DFT code, r²SCAN single point with Bader charges (16 atoms, 1,200 k-points, spin-polarised): 13 min on 16 vCPUs (Intel Xeon)."]}}